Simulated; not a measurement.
{"formula": "Ca2Au3Si", "space_group": "Pmm2", "property": "plasma frequency and Fermi velocity", "method": {"name": "r²SCAN", "program": "The DFT code and BoltzTraP2 26.3.1", "known_error": "In our tests on 28 metals, its plasma frequencies missed the measured ones by 13% in the median and were mostly too high, most of all in the magnets Fe and FeSn, at 1.7 and 2.6 times the measured."}, "notes": ["BoltzTraP2 interpolated the bands from 273 irreducible k-points. The sums over the Fermi surface are at 300 K, without spin–orbit coupling. The plasma frequency is Drude's, unscreened. All electrons are taken to have one mean free path λ, which isn't calculated. Correlations that make electrons heavier are left out.", "The remaining notes are on the crystal's structure and ground state.", "The crystal lies 33 meV per atom above another structure of this formula, one built by analogy with a form of Ca₂Au₃Zn, in space group Cm."], "values": {"plasma_frequency_eV": 4.91, "rms_fermi_velocity_1e5_m_per_s": 7.51, "resistivity_times_mean_free_path_1e-16_ohm_m2": 16.3, "lowest_plasma_frequency_eV": 4.66, "highest_plasma_frequency_eV": 5.25, "resistivity_times_mean_free_path_along_best_axis_1e-16_ohm_m2": 14.6, "resistivity_times_mean_free_path_along_worst_axis_1e-16_ohm_m2": 17.5}, "structure": {"cell": {"a": 3.692, "b": 4.506, "c": 7.844}, "sites": [["Ca", "1a", 0, 0, 0], ["Ca", "1b", 0, 0.5, 0.4811], ["Au", "1c", 0.5, 0, 0.3309], ["Au", "1c", 0.5, 0, 0.6859], ["Au", "1d", 0.5, 0.5, 0.1255], ["Si", "1d", 0.5, 0.5, 0.8105]], "relaxed_in": "r²SCAN", "starting_structure": "a calculated one from the Alexandria database"}, "ground_state": {"method": "r²SCAN", "program": "dft", "energy_above_hull_meV_per_atom": 33, "magnetic_order": "none"}, "notes_on_the_results": {"notes": ["The plasma frequency is 5.25 eV along a, 4.78 along c and 4.66 along b, with a root mean square of 4.91. On their own k-mesh, these sums have 0.36 states per eV and atom at the Fermi level.", "The resistivity times λ is 14.6 × 10⁻¹⁶ Ω m² along a, 17.1 along c and 17.5 along b, with a harmonic mean of 16.3."]}, "run_times": {"this_property": ["r²SCAN single point with band energies (6 atoms, 336 k-points, bands at 108 k-points): 20 s on 4 vCPUs (AMD EPYC).", "r²SCAN single point with band energies, 2 runs (6 atoms, 336 k-points): 10 s (bands at 273 k-points) and 11 s (bands at 320 k-points) on 16 vCPUs (AMD EPYC).", "BoltzTraP2, band interpolation and Boltzmann transport, 2 runs (6 atoms): 12 s (4 bands, 108 irreducible k-points) and 14 s (5 bands, 273 irreducible k-points) on 4 vCPUs (AMD EPYC).", "Together these used 8.7 vCPU-minutes."]}}